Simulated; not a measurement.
{"formula": "Cu5Au4Ga", "space_group": "P-1", "property": "orbital make-up of the electronic states", "method": {"name": "r²SCAN, with Löwdin's projections of the states", "program": "our DFT code", "known_error": "In our tests on 61 crystals, our DFT code and VASP agreed within 0.05 eV on a centre and 1 point on a share nine times in ten, but another choice of orbitals often changes a share by 10 to 60% of itself, and typically moves a centre by 0.1 eV, or by 0.3 for an early metal's d and 0.7 for a metal's p."}, "notes": ["Our DFT code projects the states on free atoms' orbitals, made orthogonal by Löwdin's method, and our own script averages over energy, so counts and shares are approximate.", "A shell's centre is the mean energy of the middle 80% of its filled states, over all its element's atoms, and its marks are the means around their 10% and 90% points. Its count includes its share of the bonds, so a formally empty shell has one too.", "Energies are from the Fermi level, and states are counted down to −12 eV, or −17 for Ga 4s and Ga 4p. A shell may have gaps between its marks, so its centre is a mean and needn't be a level. Weight in a distant band can pull a mark far out, and the centre too.", "Densities of states are of both spins, and are converged to about 5%, except beside narrow peaks and in dips. Those at the Fermi level are averaged over about 0.1 eV, so beside a steep edge they take in its tail.", "These states are calculated without spin–orbit coupling, which would split Au 5d."], "caution": "Some of these results are doubtful; see the notes after them.", "structure": {"cell": {"a": 4.625, "b": 5.384, "c": 6.233, "alpha": 76.44, "beta": 74.42, "gamma": 77.12}, "sites": [["Cu", "1a", 0, 0, 0], ["Cu", "2i", 0.216, 0.2894, 0.6082], ["Cu", "2i", 0.4042, 0.0942, 0.193], ["Au", "2i", 0.1939, 0.8023, 0.6128], ["Au", "2i", 0.3713, 0.6085, 0.2036], ["Ga", "1c", 0, 0.5, 0]], "relaxed_in": "r²SCAN", "starting_structure": "a calculated one from the Alexandria database"}, "values": {"filled_shells": {"Cu 3d": {"electrons_per_atom": 9.8, "centre_eV": -2.7, "lower_mark_eV": -4.4, "upper_mark_eV": -1.9}, "Au 5d": {"electrons_per_atom": 9.7, "centre_eV": -5.11, "lower_mark_eV": -6.7, "upper_mark_eV": -2.6}, "Ga 4s": {"electrons_per_atom": 1.4, "centre_eV": -7.2, "lower_mark_eV": -10.0, "upper_mark_eV": -1.3}, "Ga 4p": {"electrons_per_atom": 2.7, "centre_eV": -4.37, "lower_mark_eV": -7.7, "upper_mark_eV": -0.6}}, "states_at_the_fermi_level_per_eV_per_atom": 0.29, "mean_states_per_eV_per_atom_in_ranges_from_the_fermi_level": {"−1.5 to 0 eV": 0.33, "−0.3 to 0 eV": 0.3, "0 to 0.3 eV": 0.27, "0 to 1.5 eV": 0.26}, "shares_at_the_fermi_level_percent": {"Cu 3d": 18, "Ga 4p": 17, "Au 5d": 13, "Ga 4s": 4, "the rest": 48}, "states_at_the_fermi_level_per_eV_per_atom_of_its_element": {"Cu 3d": 0.1, "Au 5d": 0.096, "Ga 4s": 0.1, "Ga 4p": 0.49}}, "ground_state": {"method": "r²SCAN", "program": "our DFT code", "energy_above_hull_meV_per_atom": 21, "magnetic_order": "none"}, "notes_on_the_results": {"notes": ["Within 1.5 eV of the Fermi level the density of states, per eV and atom and averaged over about 0.1 eV, is highest (0.52) at the lower end of that range. Within 1.5 eV of the Fermi level it is lowest (0.23) at the upper end of that range.", "The rest of the states lies in shells that aren't named, such as most elements' outer s, or in no orbital, as between the atoms. At the Fermi level it is so large that the named shells are a poor description. Most metals' empty p shells aren't projected on, so their neighbours' counts and shares take in part of that weight."]}, "run_times": {"this_property": ["Our DFT code, r²SCAN single point with density of states (10 atoms, 336 k-points, 2,145-point k-mesh for the density of states): 83 s on 16 vCPUs (AMD EPYC)."]}}